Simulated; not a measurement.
{"formula": "RbAu(SO4)2", "space_group": "P-1", "property": "infrared spectrum", "method": {"name": "r²SCAN, from the harmonic vibrations at Γ and the Born charges", "program": "dft", "known_error": "In our tests of r²SCAN on 200 measured infrared and Raman lines of 41 crystals, half of the frequencies were within 1.6% and nine in ten within 7%, soft ones worst, but no intensity was compared with a measurement."}, "notes": ["By symmetry, the optical modes are 15Ag, seen in Raman spectra alone; and 18Au, seen in infrared spectra alone.", "Only a few kinds of bond are examined in naming a mode's motion, so it may also stretch others.", "The lines are at their harmonic, transverse frequencies. Stability away from Γ wasn't calculated. Intensities are areas, averaged over directions and for a mole of the formula as it's written. A relative one has the largest as 100, and is null where symmetry forbids the line. Only the main shares of the kinetic energy are given.", "The values leave out spin–orbit coupling.", "The remaining notes are on the crystal's structure and ground state.", "In our tests on compounds of Rh, Ir, Pd, Pt or Au with oxygen or a halogen, the gap in r²SCAN was typically 30 to 50% narrower than HSE06's, which may itself be too wide."], "structure": {"cell": {"a": 4.221, "b": 5.041, "c": 8.89, "alpha": 78.09, "beta": 89.04, "gamma": 74.19}, "sites": [["Rb", "1a", 0, 0, 0], ["Au", "1g", 0, 0.5, 0.5], ["S", "2i", 0.456, 0.614, 0.7363], ["O", "2i", 0.2162, 0.7369, 0.5951], ["O", "2i", 0.2474, 0.6015, 0.313], ["O", "2i", 0.3226, 0.4498, 0.8604], ["O", "2i", 0.4558, 0.1469, 0.2309]], "relaxed_in": "r²SCAN", "starting_structure": "a measured one from the Crystallography Open Database"}, "values": {"infrared_active_lines": 18, "strongest_line_cm-1": 856, "its_intensity_km_per_mol": 2448, "total_intensity_km_per_mol": 6295, "highest_polar_longitudinal_frequency_cm-1": 1326, "lines": [{"frequency_cm-1": 52, "symmetry": "Au", "relative_intensity": 0, "raman_active": false, "kinetic_energy": "Rb 77%"}, {"frequency_cm-1": 65, "symmetry": "Ag", "relative_intensity": null, "raman_active": true, "kinetic_energy": "O 73%, S 27%", "motion": "shifts SO₄ groups"}, {"frequency_cm-1": 74, "symmetry": "Au", "relative_intensity": 0, "raman_active": false, "kinetic_energy": "Rb 72%, Au 22%"}, {"frequency_cm-1": 88, "symmetry": "Au", "relative_intensity": 2, "raman_active": false, "kinetic_energy": "Rb 69%"}, {"frequency_cm-1": 97, "symmetry": "Ag", "relative_intensity": null, "raman_active": true, "kinetic_energy": "O 78%, S 22%", "motion": "shifts SO₄ groups"}, {"frequency_cm-1": 101, "symmetry": "Au", "relative_intensity": 2, "raman_active": false, "kinetic_energy": "O 55%, Rb 26%"}, {"frequency_cm-1": 154, "symmetry": "Ag", "relative_intensity": null, "raman_active": true, "kinetic_energy": "O 96%", "motion": "turns SO₄ groups"}, {"frequency_cm-1": 169, "symmetry": "Au", "relative_intensity": 3, "raman_active": false, "kinetic_energy": "O 62%, Au 28%"}, {"frequency_cm-1": 170, "symmetry": "Ag", "relative_intensity": null, "raman_active": true, "kinetic_energy": "O 81%, S 19%", "motion": "shifts SO₄ groups"}, {"frequency_cm-1": 183, "symmetry": "Au", "relative_intensity": 0, "raman_active": false, "kinetic_energy": "O 81%", "motion": "turns SO₄ groups"}, {"frequency_cm-1": 255, "symmetry": "Au", "relative_intensity": 0, "raman_active": false, "kinetic_energy": "O 82%", "motion": "turns SO₄ groups"}, {"frequency_cm-1": 262, "symmetry": "Ag", "relative_intensity": null, "raman_active": true, "kinetic_energy": "O 86%"}, {"frequency_cm-1": 289, "symmetry": "Au", "relative_intensity": 4, "raman_active": false, "kinetic_energy": "O 64%, Au 27%"}, {"frequency_cm-1": 293, "symmetry": "Ag", "relative_intensity": null, "raman_active": true, "kinetic_energy": "O 83%, S 17%", "motion": "turns SO₄ groups"}, {"frequency_cm-1": 321, "symmetry": "Au", "relative_intensity": 10, "raman_active": false, "kinetic_energy": "O 59%, Au 22%, S 19%"}, {"frequency_cm-1": 432, "symmetry": "Ag", "relative_intensity": null, "raman_active": true, "kinetic_energy": "O 100%", "motion": "bends SO₄ groups"}, {"frequency_cm-1": 432, "symmetry": "Au", "relative_intensity": 0, "raman_active": false, "kinetic_energy": "O 99%", "motion": "bends SO₄ groups"}, {"frequency_cm-1": 544, "symmetry": "Ag", "relative_intensity": null, "raman_active": true, "kinetic_energy": "O 76%, S 24%", "motion": "bends SO₄ groups"}, {"frequency_cm-1": 560, "symmetry": "Au", "relative_intensity": 10, "raman_active": false, "kinetic_energy": "O 69%, S 31%", "motion": "bends SO₄ groups"}, {"frequency_cm-1": 562, "symmetry": "Ag", "relative_intensity": null, "raman_active": true, "kinetic_energy": "O 95%", "motion": "bends SO₄ groups"}, {"frequency_cm-1": 572, "symmetry": "Au", "relative_intensity": 7, "raman_active": false, "kinetic_energy": "O 68%, S 31%", "motion": "bends SO₄ groups"}, {"frequency_cm-1": 576, "symmetry": "Ag", "relative_intensity": null, "raman_active": true, "kinetic_energy": "O 75%, S 25%", "motion": "bends SO₄ groups"}, {"frequency_cm-1": 606, "symmetry": "Au", "relative_intensity": 1, "raman_active": false, "kinetic_energy": "O 97%", "motion": "bends SO₄ groups"}, {"frequency_cm-1": 655, "symmetry": "Ag", "relative_intensity": null, "raman_active": true, "kinetic_energy": "O 77%, S 23%", "motion": "bends SO₄ groups"}, {"frequency_cm-1": 702, "symmetry": "Au", "relative_intensity": 12, "raman_active": false, "kinetic_energy": "O 74%, S 21%", "motion": "bends SO₄ groups"}, {"frequency_cm-1": 856, "symmetry": "Au", "relative_intensity": 100, "raman_active": false, "kinetic_energy": "O 71%, S 29%", "motion": "stretches S–O antisymmetrically"}, {"frequency_cm-1": 901, "symmetry": "Au", "relative_intensity": 28, "raman_active": false, "kinetic_energy": "O 87%", "motion": "stretches S–O"}, {"frequency_cm-1": 905, "symmetry": "Ag", "relative_intensity": null, "raman_active": true, "kinetic_energy": "O 83%, S 17%", "motion": "stretches S–O"}, {"frequency_cm-1": 928, "symmetry": "Ag", "relative_intensity": null, "raman_active": true, "kinetic_energy": "O 73%, S 27%", "motion": "stretches S–O antisymmetrically"}, {"frequency_cm-1": 1149, "symmetry": "Au", "relative_intensity": 47, "raman_active": false, "kinetic_energy": "O 72%, S 28%", "motion": "stretches S–O antisymmetrically"}, {"frequency_cm-1": 1189, "symmetry": "Ag", "relative_intensity": null, "raman_active": true, "kinetic_energy": "O 67%, S 33%", "motion": "stretches S–O antisymmetrically"}, {"frequency_cm-1": 1296, "symmetry": "Au", "relative_intensity": 29, "raman_active": false, "kinetic_energy": "O 56%, S 44%", "motion": "stretches S–O antisymmetrically"}, {"frequency_cm-1": 1303, "symmetry": "Ag", "relative_intensity": null, "raman_active": true, "kinetic_energy": "O 55%, S 45%", "motion": "stretches S–O antisymmetrically"}]}, "ground_state": {"method": "r²SCAN", "program": "dft", "energy_above_hull_meV_per_atom": 0, "magnetic_order": "none"}, "notes_on_the_results": {"notes": ["The Born charges, as means over directions and each element's atoms, are 1.46 for Rb, 2.10 for Au, 3.40 for S and −1.29 for O. A line's dipole needn't follow from the mean Born charges, since their principal values run from 1.21 to 1.84 for Rb, from 0.72 to 3.32 for Au, from 1.85 to 4.65 for S and from −2.75 to −0.43 for O."]}, "run_times": {"this_property": ["r²SCAN DFPT Γ-point phonons, permittivity and Born charges with their ground state (12 atoms, 100 k-points, further k-points of its own for the field's response): 50 s on 16 vCPUs (AMD EPYC)."]}}